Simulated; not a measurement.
{"formula": "Ni(OH)2", "space_group": "P-3m1", "property": "phonon spectrum", "method": {"name": "harmonic phonons by finite displacements in r²SCAN+U+rVV10", "program": "Our DFT code for the forces and phonopy 4.13 for the interpolation, with our own scripts for the force constants and sums", "known_error": "In our tests of r²SCAN, 11 of 136 crystals with a measured structure had an imaginary mode, and in 7 crystals whose lowest mode was at 20i to 73i cm⁻¹, VASP's lay within 9 cm⁻¹ of it."}, "notes": ["The LO–TO splitting is from Born charges and ε∞ found by perturbation theory in our DFT code with PBEsol+U, on the crystal as relaxed in PBEsol+U, with a U of 6.2 eV on Ni, so the longitudinal modes and the highest frequency are less sure than the rest.", "The optical frequencies at Γ are without the shift of the longitudinal modes.", "The zone's boundary is listed only where a wave doubles the cell.", "A negative frequency is an imaginary one.", "The remaining notes are on the crystal's structure and ground state.", "In our tests on oxides of divalent Mn or Ni, the gap in r²SCAN with a U was mostly too narrow, by up to 1.8 eV.", "r²SCAN+U+rVV10 can choose the wrong magnetic order, or give one to a crystal that really has none."], "caution": "Some of these results are doubtful; see the notes after them.", "values": {"has_imaginary_modes": true, "most_imaginary_frequency_cm-1": -77, "most_imaginary_at": "K", "highest_frequency_cm-1": 3801, "optical_frequencies_at_gamma_cm-1": [329, 329, 355, 355, 424, 468, 514, 514, 926, 926, 3726, 3766], "highest_longitudinal_frequency_at_gamma_cm-1": 3801, "frequencies_at_zone_boundary_cm-1": {"A": [74, 74, 109, 306, 306, 383, 383, 451, 488, 515, 515, 920, 920, 3728, 3795], "L": [165, 168, 271, 322, 331, 339, 388, 443, 448, 460, 708, 993, 1002, 3735, 3745], "M": [170, 173, 238, 285, 318, 377, 405, 413, 433, 459, 688, 987, 1012, 3734, 3747]}, "dispersion_cm-1": {"(ζ, 0, 0)": {"ζ = 0": [0, 0, 0, 329, 329, 355, 372, 424, 468, 514, 702, 926, 926, 3726, 3766], "ζ = 1/8*": [49, 57, 104, 323, 338, 360, 383, 417, 464, 498, 699, 933, 940, 3726, 3764], "ζ = 1/4": [103, 108, 194, 300, 356, 368, 375, 430, 457, 459, 697, 951, 974, 3729, 3757], "ζ = 3/8*": [150, 150, 260, 263, 334, 372, 394, 426, 433, 460, 693, 974, 1002, 3732, 3750], "ζ = 1/2": [170, 173, 238, 285, 318, 377, 405, 413, 433, 459, 688, 987, 1012, 3734, 3747]}, "(ζ, ζ, 0)": {"ζ = 0": [0, 0, 0, 329, 329, 355, 372, 424, 468, 514, 702, 926, 926, 3726, 3766], "ζ = 1/6*": [101, 143, 211, 297, 342, 355, 412, 417, 454, 458, 706, 921, 1012, 3730, 3754], "ζ = 1/4": [70, 207, 260, 274, 340, 351, 412, 416, 448, 454, 745, 886, 1068, 3734, 3746], "ζ = 1/3": [-77, 251, 251, 289, 341, 341, 415, 415, 446, 453, 814, 814, 1091, 3739, 3739], "ζ = 1/2": [170, 173, 238, 285, 318, 377, 405, 413, 433, 459, 688, 987, 1012, 3734, 3747]}, "(0, 0, ζ)": {"ζ = 0": [0, 0, 0, 329, 329, 355, 355, 468, 478, 514, 514, 926, 926, 3726, 3801], "ζ = 1/8*": [28, 28, 41, 324, 324, 361, 361, 465, 481, 515, 515, 925, 925, 3726, 3800], "ζ = 1/4*": [52, 52, 76, 315, 315, 371, 371, 458, 485, 515, 515, 923, 923, 3726, 3798], "ζ = 3/8*": [68, 68, 100, 308, 308, 380, 380, 453, 487, 515, 515, 921, 921, 3727, 3796], "ζ = 1/2": [74, 74, 109, 306, 306, 383, 383, 451, 488, 515, 515, 920, 920, 3728, 3795]}}, "density_of_states": {"bin_width_cm-1": 200, "percent_of_modes": [14, 30, 23, 6, 9, 4, 0, 0, 0, 0, 0, 0, 0, 0, 0, 0, 0, 0, 13], "percent_imaginary": 0.1}, "mean_frequency_cm-1": null, "zero_point_energy_meV_per_atom": null, "vibrational_entropy_J_per_K_mol_atoms": null, "isochoric_heat_capacity_J_per_K_mol_atoms": null}, "measured": ["The measured heat capacity is 16.4 J/(K·mol of atoms), at 298 K, by low-temperature calorimetry (quoted by Hummel and Thoenen, PSI Report TM-44-14-05, 2014).", "The measured standard entropy is 16 J/(K·mol of atoms), at 298 K, from low-temperature heat capacities (quoted by Hummel and Thoenen, PSI Report TM-44-14-05, 2014).", "The measured highest infrared-active phonon that isn't an LO mode is 3639 cm⁻¹, at 295 K, by infrared spectroscopy (quoted by Mockenhaupt, thesis, 1999).", "A measured heat capacity is at constant pressure, and so tends to lie above one at constant volume. It also includes any share of the spins and of the conduction electrons.", "A measured entropy includes any share of the spins and of the conduction electrons, and what expansion adds, which a value at a fixed volume leaves out.", "A measured frequency includes anharmonicity, which a harmonic one leaves out, and a mode that the measurement doesn't see can lie higher.", "Measured: highest zone-centre phonon 3636 cm⁻¹ (beta, brucite type, powder, 300 K, FTIR transmission).", "Measured: highest zone-centre phonon 3634 cm⁻¹ (powder, FTIR spectroscopy)."], "structure": {"cell": {"a": 3.124, "c": 4.474}, "sites": [["Ni", "1a", 0, 0, 0], ["O", "2d", "1/3", "2/3", 0.2267], ["H", "2d", "1/3", "2/3", 0.4421]], "relaxed_in": "r²SCAN+U+rVV10 (U = 2.4 eV on Ni)", "starting_structure": "a calculated one from the Materials Project"}, "ground_state": {"method": "r²SCAN+U+rVV10", "program": "our DFT code", "energy_above_hull_meV_per_atom": 0, "magnetic_order": "antiferromagnetic"}, "notes_on_the_results": {"notes": ["The force constants are from frozen waves at 8 distinct wavevectors, on a superlattice that is at least 8 Å across. One more wave was calculated, where the interpolation was imaginary.", "There are imaginary modes at 1 of the 9 wavevectors that were calculated. The lowest calculated mode is 77i cm⁻¹ at K. It has 45% of its kinetic energy on Ni, 40% on H and 15% on O. H moves furthest. So the crystal would distort at 0 K, unless zero-point motion prevents it. Heat can make such a structure stable, which harmonic phonons can't show.", "The sums over the modes don't count as values, since they need every mode to be real. With every imaginary mode taken as a real one of the same size, the sums over the zone give a mean frequency of 891 cm⁻¹, a zero-point energy of 165.8 meV per atom, and at 298 K an entropy of 13.0 and a heat capacity of 14.8 J/(K·mol of atoms). The lowest gap in the spectrum runs from 1091 to 3726 cm⁻¹.", "The forces are those of its calculated antiferromagnetic order at 0 K.", "The dispersion's lines are in the reciprocal axes of the conventional cell, and run from Γ up to the wave that doubles the primitive cell. A point with * is interpolated, which is least sure for the lowest branches, and can make a real mode imaginary. At ζ = 0 the longitudinal modes have their shift for that direction. On a superlattice under 10 Å across, a low mode with * can be off by half or more, as one was in our test of HfVGe. A mode with * that lies below the lowest calculated one may be the interpolation's own error. Here the interpolation may well make the lowest modes too soft."]}, "run_times": {"this_property": ["Our DFT code, r²SCAN+U+rVV10 single point (10 atoms, 144 k-points, spin-polarised): 7 s on 4 vCPUs (AMD EPYC).", "Our DFT code, r²SCAN+U+rVV10 single point, 44 runs (spin-polarised): from 4 s (10 atoms, 144 k-points) to 18 s (40 atoms, 36 k-points) on 16 vCPUs (AMD EPYC), summing to 8.5 min.", "Our DFT code, PBEsol+U single point (10 atoms, 144 k-points, spin-polarised): 3 s on 4 vCPUs (AMD EPYC 9R45).", "Our DFT code, PBEsol+U relaxation, 2 runs (10 atoms, spin-polarised): 8 s (576 k-points, 2 steps) and 9 s (144 k-points, 9 steps) on 4 vCPUs.", "Our DFT code, PBEsol+U single point with band energies, 2 runs (10 atoms, 576 k-points, spin-polarised): 6 s (bands at 17 k-points) and 9 s (bands at 122 k-points) on 4 vCPUs.", "Our DFT code, PBEsol+U DFPT permittivity and Born charges with their ground state (10 atoms, 144 k-points, 192-point k-mesh for the field's response in a reduced basis, 1,600-point k-mesh for the sum of the electric susceptibility, spin-polarised): 1.7 min on 16 vCPUs (AMD EPYC).", "phonopy, phonon spectrum and thermal properties from given force constants (5 atoms): 3 s on 4 vCPUs (AMD EPYC).", "phonopy, phonon density of states from given force constants (5 atoms): 2 s on 4 vCPUs (AMD EPYC).", "phonopy, phonon dispersion from given force constants (5 atoms): 2 s on 4 vCPUs (AMD EPYC).", "Together these used 2.8 vCPU-hours."]}}